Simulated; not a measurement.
{"formula": "Mg2Pb", "space_group": "Fm-3m", "property": "a first look at the mean thermal expansion and, from orthorhombic up, each axis's", "method": {"name": "quasi-harmonic phonons in a learned potential, starting from the crystal as relaxed in r²SCAN", "program": "the learned potential PET-OMAD", "settings": {"potential": "PET-OMAD"}, "run_in": "PET-OMAD", "by_quantity": ["bulk modulus: PET-OMAD, Reuss's bound at 300 K, on a structure that the potential relaxed and DFT didn't", "Grüneisen parameter, linear thermal expansion: PET-OMAD, quasi-harmonic to first order, on a structure that the potential relaxed and DFT didn't, at 300 K", "heat capacity: PET-OMAD, quasi-harmonic to first order, at constant pressure, on a structure that the potential relaxed and DFT didn't, at 300 K"], "in_general": "The potential, not DFT, relaxes the crystal, whose phonons are calculated with it pulled and pushed. Grüneisen's relation gives the expansion, at the volume of 0 K. A potential's phonons can change erratically with strain. Which axis expands most is often wrong. The potential gives the forces and stresses. Our own scripts relax the crystal and take its compliance and force constants by finite differences, phonopy interpolates those, and the scripts sum over the modes.", "caveats": ["This first-order formula was chosen here over the full quasi-harmonic one because it matched measured expansions better, and this crystal may have been among those compared."]}, "values": {"mean_linear_thermal_expansion_at_300_K_by_a_learned_potential_in_10⁻⁶/K": 20.8, "mean_linear_thermal_expansion_from_300_to_1000_K_by_a_learned_potential_in_10⁻⁶/K": null, "mean_Grüneisen_parameter_at_300_K_by_a_learned_potential": 1.48, "thermal_pressure_coefficient_at_300_K_by_a_learned_potential_in_MPa/K": 2.2, "Reuss_bulk_modulus_at_300_K_by_a_learned_potential_in_GPa": "31.5 (and 37.2 at 0 K without vibrations)", "heat_capacity_at_constant_pressure_at_300_K_by_a_learned_potential_in_J/(K·mol_of_atoms)": 24.5, "thermal_expansion_along_a_at_300_K_by_a_learned_potential_in_10⁻⁶/K": 20.8, "thermal_expansion_along_b_at_300_K_by_a_learned_potential_in_10⁻⁶/K": 20.8, "thermal_expansion_along_c_at_300_K_by_a_learned_potential_in_10⁻⁶/K": 20.8}, "structure": {"cell": {"a": 6.828}, "sites": [["Mg", "8c", 0.25, 0.25, 0.25], ["Pb", "4a", 0, 0, 0]], "relaxed_in": "r²SCAN", "starting_structure": "a measured one from the Crystallography Open Database"}, "notes_on_the_results": {"notes": ["Thermal expansion, quasi-harmonic to first order, in the learned potential PET-OMAD, which learned PBEsol. The potential itself relaxed the crystal, to 26.53 Å³ per atom, and every value here is for that structure, which DFT didn't relax. The phonons are on a dense mesh, with the crystal pulled and pushed a little. It leaves out electrons, spins, defects, melting and other changes of phase, and any anharmonicity beyond the modes' shift with strain.", "At 300 K the mean linear coefficient is 20.8 × 10⁻⁶/K. The mean coefficient is 14.3 at 100 K, 19.5 at 200 K, 21.3 at 400 K, 21.5 at 500 K and 21.7 at 700 K. By 1000 K its mean length has changed by over 1.7%, beyond which this first-order theory isn't trusted. At face value, and if the crystal stays solid, it gives an average of 21.6 from 300 to 1000 K, which isn't counted as a result. The modes and the stiffness are kept as at 0 K, so a real crystal's coefficient usually rises further when hot.", "At 300 K the coefficient is the mean Grüneisen parameter, 1.48, times the heat capacity, 1.48 J/(K cm³), over three times the bulk modulus, 35.2 GPa by Reuss's bound, all at the volume that zero-point motion gives at 0 K. The first two multiply to the thermal pressure coefficient, by which the pressure rises at fixed volume: 2.20 MPa/K.", "The lowest third of the modes, at 56 cm⁻¹ on average and with 89% of their kinetic energy on Pb, have a Grüneisen parameter of 0.87, and add 4.2 × 10⁻⁶/K to the mean coefficient. For the middle third (162 cm⁻¹, 95% on Mg) those are 1.78 and 8.3, and for the highest (204 cm⁻¹, 93% on Mg) 1.83 and 8.3.", "Zero-point motion changes the static crystal's volume by +0.74%, and warming to 300 K by a further +1.34%. That takes the bulk modulus from the static crystal's 37.2 GPa to 31.5. The heat capacity at 300 K is 23.8 J/(K·mol of atoms) at constant volume, and 24.5 at constant pressure."]}, "run_times": {"this_calculation": ["The learned potential PET-OMAD, relaxation (3 atoms): 8 s on 4 vCPUs (AMD EPYC).", "The learned potential PET-OMAD, relaxation, and quasi-harmonic phonons in supercells (3-atom unit cell): 27 s on 4 vCPUs (AMD EPYC).", "Together these used 2.3 vCPU-minutes."]}}